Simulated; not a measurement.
{"formula": "KScO2", "space_group": "P6_3/mmc", "property": "band gap", "method": {"name": "HSE06, without phonons or spin–orbit coupling, but for the values that name the coupling", "program": "dft", "known_error": "In our tests on crystals other than halides to which it gave 4 to 6 eV, HSE06 missed 14 measured band gaps by 0.4 eV on average, nearly always too narrow, and 28 edges of absorption by as much, either way."}, "values": {"band_gap_eV": 5.48, "gap_type": "indirect", "valence_top_at": "Γ", "conduction_bottom_at": "M", "least_direct_gap_eV": 6.03, "least_direct_gap_at": "M", "band_gap_with_spin_orbit_eV": 5.46}, "structure": {"cell": {"a": 3.211, "c": 12.209}, "sites": [["K", "2c", "1/3", "2/3", 0.25], ["Sc", "2a", 0, 0, 0], ["O", "4f", "1/3", "2/3", 0.589]], "relaxed_in": "r²SCAN", "starting_structure": "a calculated one from the Open Quantum Materials Database"}, "ground_state": {"method": "r²SCAN", "program": "dft", "energy_above_hull_meV_per_atom": 0, "band_gap_eV": 4.3, "magnetic_order": "none"}, "notes_on_the_results": {"notes": ["The gap with spin–orbit coupling is HSE06's, less the 0.02 eV that the coupling takes from the gap in r²SCAN on this structure."]}, "run_times": {"this_property": ["HSE06 single point (8 atoms, 72 k-points): 4 s on 16 vCPUs (Intel Xeon).", "r²SCAN+SOC single point with band energies (8 atoms, 98 k-points, with a search for the band edges over many further k-points): 7 s on 16 vCPUs (Intel Xeon).", "Together these used 2.9 vCPU-minutes.", "Of these, the runs added for a study of the band edges with spin–orbit coupling (methods run: r²SCAN+SOC) used 1.9 vCPU-minutes.", "A calculation may also rest on runs that weren't added for it."]}}